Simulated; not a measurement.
{"formula": "Ba4PtO6", "space_group": "R-3c", "property": "Seebeck coefficient against doping and temperature", "of": {"carriers": "electrons"}, "method": {"name": "Boltzmann equation at a constant relaxation time, on HSE06's bands with spin–orbit coupling, as our own script fitted them to its levels and r²SCAN's", "program": "The DFT code and BoltzTraP2 26.3.1", "known_error": "In our only tests with gaps over 1 eV in r²SCAN, on three oxides and TiCoSb, whose gaps reach 2.2 eV, it fell short of all 14 measured coefficients, typically by a third."}, "notes": ["BoltzTraP2 interpolated the bands from 171 k-points that symmetry leaves distinct, and misses further points near the edges by about 4 meV.", "Each mass is that of one parabolic band with as many electrons and the same conductivity or Seebeck coefficient.", "The values without an axis are for grains of all orientations side by side.", "While one sign of carrier conducts, the coefficient depends on how the relaxation time changes with energy, and not on its length. The second set of values has scattering in proportion to the density of states, which in doped crystals missed measurements by more, nearly always falling short, and sometimes had the wrong sign.", "The highest power factor is sought among the dopings of 10¹⁷ to 10²¹ per cm³ that give the coefficient the carriers' own sign, and leave the Fermi level within 0.5 eV of the gap.", "Doping only moves the Fermi level in the static crystal's bands, which is crude at 10²¹ per cm³. Phonon drag and polarons are left out, and whether the crystal can be so doped or so heated isn't calculated.", "The remaining notes are on the crystal's structure and ground state.", "In our tests on compounds of Rh, Ir, Pd, Pt or Au with oxygen or a halogen, the gap in r²SCAN was typically 30 to 50% narrower than HSE06's, which may itself be too wide."], "structure": {"cell": {"a": 10.244, "c": 12.706}, "sites": [["Ba", "6a", 0, 0, 0.25], ["Ba", "18e", 0.3689, 0, 0.25], ["Pt", "6b", 0, 0, 0], ["O", "36f", 0.0217, 0.1769, 0.4057]], "relaxed_in": "r²SCAN", "starting_structure": "a measured one from the Crystallography Open Database"}, "values": {"net_doping_per_cm3": [1e+18, 1e+19, 1e+20, 1e+21], "seebeck_coefficient_microvolt_per_K": {"300 K": [-715, -516, -318, -119], "600 K": [-756, -558, -359, -156], "900 K": [-778, -580, -381, -179]}, "seebeck_coefficient_with_scattering_by_density_of_states_microvolt_per_K": {"300 K": [-702, -504, -308, -121], "600 K": [-756, -557, -359, -158], "900 K": [-776, -578, -379, -177]}, "seebeck_coefficient_by_axis_microvolt_per_K": {"a": {"300 K": [-709, -511, -312, -115], "600 K": [-756, -558, -359, -159], "900 K": [-785, -586, -388, -188]}, "c": {"300 K": [-718, -520, -321, -122], "600 K": [-756, -558, -359, -155], "900 K": [-774, -576, -377, -173]}}, "conductivity_over_relaxation_time_1e18_per_ohm_m_s": {"300 K": [0.016, 0.16, 1.6, 15], "600 K": [0.013, 0.13, 1.3, 12], "900 K": [0.011, 0.11, 1.1, 10]}, "conductivity_over_relaxation_time_by_axis_1e18_per_ohm_m_s": {"a": {"300 K": [0.0089, 0.089, 0.88, 8.0], "600 K": [0.0073, 0.073, 0.72, 6.6], "900 K": [0.0061, 0.061, 0.61, 5.7]}, "c": {"300 K": [0.03, 0.3, 2.9, 28], "600 K": [0.025, 0.25, 2.5, 23], "900 K": [0.021, 0.21, 2.1, 19]}}, "fermi_level_above_the_conduction_band_bottom_eV": {"300 K": [-0.16, -0.1, -0.04, 0.04], "600 K": [-0.36, -0.24, -0.12, 0.02], "900 K": [-0.58, -0.4, -0.22, -0.02]}, "conductivity_mass_in_electron_masses": {"300 K": [1.8, 1.8, 1.8, 1.9], "600 K": [2.1, 2.1, 2.1, 2.3], "900 K": [2.6, 2.6, 2.6, 2.8]}, "seebeck_mass_in_electron_masses": {"300 K": [5.5, 5.5, 5.5, 4.5], "600 K": [3.8, 3.8, 3.8, 3.2], "900 K": [3.0, 3.0, 3.0, 2.7]}, "highest_power_factor_over_relaxation_time_1e10_W_per_m_K2_s": {"300 K": 25, "600 K": 31, "900 K": 32}, "doping_at_that_power_factor_per_cm3": {"300 K": 5e+20, "600 K": 7e+20, "900 K": 8e+20}, "seebeck_coefficient_at_that_power_factor_microvolt_per_K": {"300 K": -179, "600 K": -191, "900 K": -196}, "gap_of_these_bands_eV": 3.41}, "ground_state": {"method": "r²SCAN", "program": "dft", "energy_above_hull_meV_per_atom": 0, "magnetic_order": "none"}, "notes_on_the_results": {"notes": ["The bands are r²SCAN's, corrected by a fit to HSE06's own levels at 48 k-points. Near the edges the fit misses a point that is left out of it by about 9 meV, on average.", "The bands have a gap of 3.41 eV, against a gap of 2.22 eV in r²SCAN with spin–orbit coupling.", "Within 0.3 eV of their bottom, the conduction bands have minima at a point near k = (0.29, 0.29, 0) (one valley) and at a point near k = (0.1, 0.1, 0) (one valley, 0.23 eV higher). Here k is in the reciprocal axes of the conventional cell. Near the conduction band's bottom the fit misses one of HSE06's own levels by 102 meV, so a valley there may be only the fit's, and the electrons' masses and coefficients may be well off. Valleys with a barrier of under 15 meV between them count as one."]}, "run_times": {"this_property": ["r²SCAN+SOC single point with band energies, 7 runs (22 atoms, 32 k-points): from 17 s (bands at 6 k-points) to 60 s (bands at 58 k-points) on 16 vCPUs (AMD EPYC), summing to 4.3 min.", "Gaussian-process model of a hybrid's correction to the bands, 4 runs: 1 to 2 s each on 4 vCPUs, summing to 7 s.", "HSE06+SOC single point with band energies, 5 runs (22 atoms, 3×3×3 k-mesh, bands at 6 k-points, light settings): 4.6 to 5.1 min each on 16 vCPUs (AMD EPYC), summing to 24 min.", "HSE06+SOC single point with band energies, 2 runs (22 atoms, 3×3×3 k-mesh, bands at 6 k-points, light settings): 4.8 to 4.9 min each on 16 vCPUs (AMD EPYC).", "BoltzTraP2, band interpolation and Boltzmann transport (22 atoms, 14 bands, 171 irreducible k-points): 5 s on 4 vCPUs (AMD EPYC).", "BoltzTraP2, band interpolation and search for valleys (22 atoms, 14 bands, 171 irreducible k-points): 2 s on 4 vCPUs (AMD EPYC).", "Together these used 10 vCPU-hours."]}}